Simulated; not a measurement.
{"formula": "Na6I5Br", "space_group": "C2/m", "property": "electric field gradients and quadrupole couplings", "method": {"name": "r²SCAN+rVV10", "program": "dft", "known_error": "In our tests on 74 crystals, 83 quadrupole couplings of various elements lay typically 10% from the measured ones, and within 25% four times in five, though small ones can be far off."}, "notes": ["The gradients are for atoms at rest. Vzz is the tensor's principal value of largest size. A coupling is the size of eQVzz/h, for the isotope's tabulated quadrupole moment Q (Stone, IAEA, INDC(NDS)-0833, 2021). A site's number counts its element's sites in the structure's order.", "Spin–orbit coupling is left out, which can move the gradients at and beside I. In our tests it moved some heavy elements' by next to nothing, and Bi's in Bi₂Se₃ by over half.", "The remaining notes are on the crystal's structure and ground state.", "The gap of a halide in r²SCAN+rVV10 is typically 25 to 35% too narrow, by our tests.", "With spin–orbit coupling a gap in r²SCAN+rVV10 is usually too narrow, so it needn't be nearer the real one than the gap without."], "caution": "Some of these results are doubtful; see the notes after them.", "structure": {"cell": {"a": 7.741, "b": 13.402, "c": 7.735, "beta": 109.5}, "sites": [["Na", "4i", 0.2613, 0, 0.7437], ["Na", "8j", 0.2409, 0.34, 0.743], ["I", "2a", 0, 0, 0], ["I", "4g", 0, 0.3319, 0], ["I", "4h", 0, 0.1666, 0.5], ["Br", "2d", 0, 0.5, 0.5]], "relaxed_in": "r²SCAN+rVV10", "starting_structure": "a calculated one from the Alexandria database"}, "values": {"sites": {"Na1": {"Vzz_1e21_V_per_m2": 0.16, "asymmetry": 0.19, "isotope": "23Na", "quadrupole_coupling_size_MHz": 0.402, "highest_NQR_line_MHz": 0.202}, "Na2": {"Vzz_1e21_V_per_m2": 0.156, "asymmetry": 0.1, "isotope": "23Na", "quadrupole_coupling_size_MHz": 0.392, "highest_NQR_line_MHz": 0.196}, "I1": {"Vzz_1e21_V_per_m2": 3.31, "asymmetry": 0.42, "isotope": "127I", "quadrupole_coupling_size_MHz": 55.0, "highest_NQR_line_MHz": 16.0}, "I2": {"Vzz_1e21_V_per_m2": 2.04, "asymmetry": 0.9, "isotope": "127I", "quadrupole_coupling_size_MHz": 33.9, "highest_NQR_line_MHz": 9.11}, "I3": {"Vzz_1e21_V_per_m2": -2.83, "asymmetry": 0.0, "isotope": "127I", "quadrupole_coupling_size_MHz": 47.0, "highest_NQR_line_MHz": 14.1}, "Br": {"Vzz_1e21_V_per_m2": 0.105, "asymmetry": 0.01, "Vzz_axis": "at 50° to its shortest bond (to Na)", "isotope": "79Br", "quadrupole_coupling_size_MHz": 0.786, "highest_NQR_line_MHz": 0.393}}}, "ground_state": {"method": "r²SCAN+rVV10", "program": "dft", "energy_above_hull_meV_per_atom": 7, "magnetic_order": "none"}, "notes_on_the_results": {"notes": ["By Löwdin's projections, Br's p orbital along the axis of Vzz holds 1.92 electrons, and the two across it 1.92 each on average. These counts move charge from anions to cations, so they compare only between sites with like neighbours, and to about 0.03 electron. In our tests an imbalance of under 0.2 electron followed the gradient poorly.", "Where the asymmetry is near 1, Vzz's sign and axis say little."]}, "run_times": {"this_property": ["r²SCAN+rVV10 single point with electric field gradients (12 atoms, 5×5×5 k-mesh): 13 s on 16 vCPUs (Intel Xeon).", "r²SCAN+rVV10 single point (12 atoms, 5×5×5 k-mesh): 24 s on 16 vCPUs (Intel Xeon).", "Together these used 9.9 vCPU-minutes."]}}